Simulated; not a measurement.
{"material": "amorphous Sb₂₇Ge₂₀Se₅₃", "nominal_atomic_percent": {"Ge": 20.0, "Sb": 27.0, "Se": 53.0}, "how_its_cells_were_made": "A learned potential (a NEP) cooled 6 melts of about 100 atoms (starting temperature 1200 K) at 0.7 K/ps, under 0.3 GPa, and another, PET-MAD, annealed them. VASP, in r²SCAN+rVV10 without spin, then relaxed each glass's atoms and volume at 0 K. The melts were cooled under a load, which was chosen to bring six trial glasses near their measured densities. So fast a quench leaves more disorder than a real glass has, and the composition may really crystallise or unmix.", "cell": "Number 5 of 6. One cell's values scatter about the glass's.", "atoms_in_the_cell": {"Ge": 20, "Sb": 26, "Se": 52}, "structure": {"method": "A learned potential's quench, last relaxed in r²SCAN+rVV10 by our DFT code.", "cubic_cell_side_angstrom": 14.251, "positions_angstrom": {"Ge": [[12.89, 8.21, 2.63], [14.09, 2.5, 10.82], [3.35, 3.6, 10.86], [1.2, 8.9, 13.55], [10.2, 4.46, 6.6], [11.8, 8.76, 9.81], [4.71, 1.64, 10.18], [0.84, 5.31, 4.38], [4.75, 8.57, 13.71], [6.92, 7.72, 5.72], [0.75, 6.01, 12.1], [6.41, 0.32, 3.09], [1.65, 2.82, 7.19], [4.58, 6.14, 13.08], [4.38, 12.8, 7.97], [7.54, 3.76, 8.51], [9.24, 7.52, 2.99], [0.06, 13.01, 6.55], [8.29, 14.19, 9.36], [11.6, 4.78, 3.16]], "Sb": [[2.46, 12.46, 13.11], [5.22, 12.11, 5.5], [4.75, 5.05, 2.97], [2.38, 5.19, 0.01], [6.42, 3.68, 5.1], [11.72, 12.72, 0.79], [7.03, 8.78, 0.9], [11.15, 5.16, 10.94], [13.51, 2.0, 4.95], [6.0, 12.4, 0.34], [14.04, 12.78, 2.57], [3.77, 9.07, 6.74], [11.53, 2.41, 0.23], [10.58, 1.32, 10.86], [13.09, 12.05, 10.98], [5.21, 2.79, 1.04], [1.43, 13.4, 10.5], [11.34, 11.37, 7.25], [8.57, 10.06, 11.09], [10.67, 11.19, 3.05], [8.37, 6.93, 13.38], [0.82, 8.57, 6.48], [7.02, 0.5, 13.22], [7.52, 11.05, 7.06], [4.07, 10.36, 11.79], [1.99, 1.33, 3.98]], "Se": [[6.08, 0.34, 5.41], [13.96, 1.18, 7.46], [13.41, 4.17, 12.54], [8.07, 10.77, 13.79], [10.2, 0.47, 1.44], [12.51, 0.52, 12.35], [9.68, 2.96, 12.7], [0.36, 11.09, 13.86], [6.39, 12.27, 9.26], [6.63, 5.02, 13.82], [4.82, 14.17, 11.83], [10.53, 9.11, 1.49], [7.15, 7.92, 11.31], [13.61, 7.49, 13.55], [4.6, 5.59, 10.75], [10.53, 3.15, 4.45], [7.37, 12.47, 2.57], [9.97, 9.36, 8.36], [7.05, 2.19, 10.33], [6.43, 8.21, 7.92], [8.85, 2.41, 7.1], [1.5, 4.12, 9.41], [2.14, 8.72, 11.37], [13.66, 10.1, 9.27], [10.47, 4.82, 1.1], [0.56, 0.87, 1.77], [9.34, 12.83, 6.35], [8.74, 13.4, 11.78], [13.91, 4.35, 2.53], [14.08, 4.56, 6.4], [8.8, 5.52, 9.35], [2.85, 8.4, 0.98], [2.51, 11.62, 8.89], [3.01, 4.45, 4.77], [1.07, 7.62, 4.03], [2.05, 13.26, 5.11], [10.88, 9.15, 12.0], [2.53, 7.16, 7.84], [8.55, 9.19, 4.75], [4.84, 7.97, 4.56], [7.5, 2.27, 2.3], [5.48, 4.39, 7.48], [4.38, 0.3, 1.82], [8.13, 5.65, 5.17], [11.52, 13.15, 9.16], [12.03, 3.24, 9.39], [12.64, 13.65, 4.68], [3.98, 0.91, 8.06], [12.65, 6.64, 9.34], [12.82, 10.17, 4.18], [11.46, 6.86, 4.31], [2.65, 2.86, 13.01]]}}, "density": {"method": "The volume that VASP's r²SCAN+rVV10 gave after the learned potential's quench.", "known_error": "It was about 4% under the measured density in 32 chalcogenide glasses and films.", "g_per_cm3": 5.01}, "thermal_conductivity": {"method": "Calculated by the harmonic theory of Allen and Feldman, in r²SCAN+rVV10 without spin, by our plane-wave PAW DFT code. That relaxed the cell's atoms again at its volume, to 0.003 eV/Å, and found its force constants by perturbation theory, at 300 eV and Γ. They were interpolated to 4×4×4 wavevectors, with the long-ranged forces of the Born charges. A mode's diffusivity sums its couplings to the others by the heat flux, and we gave that sum's delta function a Gaussian's standard deviation of 0.37 meV, which is four spacings of the lower half of the modes. The modes have Bose–Einstein statistics, and the structure is frozen at every temperature. Anharmonicity, the long free paths of sound waves, any electrons' heat and a film's interfaces are left out.", "known_error": "It usually reads low, and it failed its check on changes. For about 35 chalcogenide glasses and films at room temperature, it gave a median of about 0.75 of the measured value, and 0.6 to 1.15 for eight in ten. Most bulk selenides read about 0.7, as did Ge₂Sb₂Te₅, the best-measured film, while one laboratory's films and two Te-rich glasses mostly read high. It followed the changes among bulk Ge–Ga–Se glasses, but among like tellurides it did worse than assuming none. Other temperatures are unchecked, and many such glasses soften or crystallise below 600 K.", "at_300_k_w_per_m_k": 0.156, "along_x_y_and_z_at_300_k_w_per_m_k": [0.151, 0.181, 0.135], "by_temperature_w_per_m_k": {"100 K": 0.141, "150 K": 0.15, "200 K": 0.153, "250 K": 0.155, "300 K": 0.156, "400 K": 0.157, "500 K": 0.157, "600 K": 0.157}}, "dielectric_response": {"method": "Perturbation theory in r²SCAN+rVV10 by our DFT code, on one shifted k-point, with the ions' part from the harmonic modes at Γ. One soft mode can dominate that part in a cell.", "known_error": "These weren't checked against measurements, and defect levels in a quenched cell's gap can inflate them. In 99 chalcogenide cells the electronic constant was a median 6% above that of a method in VASP, and the static one 9%. In this cell, the program warned that the k-points may be too few for this response.", "electronic_dielectric_constant": 11.4, "static_dielectric_constant": 22.6, "mean_born_charges_e": {"Ge": 2.44, "Sb": 2.12, "Se": -2.0}}, "run_times": ["r²SCAN+rVV10 relaxation, perturbation theory with a field and Allen–Feldman sums in our DFT code (98 atoms): 948 s on 16 vCPUs (AMD EPYC)."]}